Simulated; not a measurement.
{"fragment": "AlHBr2", "formula": "AlHBr2", "face": "γ-TiAl(110)", "about": "Part of a network of reactions for the thermal atomic layer deposition of TiAl on itself. The slab was cut from the crystal at rev-vdW-DF2's lattice (a = 2.808, c = 4.064 Å), and is 8.4 Å thick, with its lowest 57% of atoms held and Al outermost. Its indices are those of the usual four-atom cell, whose a is √2 times that one. In rev-vdW-DF2 it had the lowest surface energy, by only 1 to 3%, of 8 endings of 5 low-index faces that aren't polar, each in its smallest cell, at chemical potentials midway between those of the film's equilibria with its two neighbouring solids. In rev-vdW-DF2's tests of this slab with Cl, CO and an adatom, a finer k-mesh than the energies' moved an energy of adsorption by up to 0.02 eV (1.3%), a wider cell (where the site was the same) by 0.02 eV (1.4%), and more held layers by 0.09 eV (6.0%), where the percentages are of those energies' mean size. The film is taken to be this form of the crystal, though it may grow in another, or be amorphous. The clean slab has no moment in rev-vdW-DF2, but r²SCAN+rVV10 has a magnetic state that is 5 meV an atom lower, which isn't used.", "method": "Plane-wave PAW DFT. rev-vdW-DF2 made the structures and vibrations, from starts that learned potentials proposed, and r²SCAN+rVV10, optB88-vdW and RPBE are single points on those structures. optB88-vdW is close kin to rev-vdW-DF2, so their agreement shows little, and RPBE has no dispersion, so it binds large fragments too weakly. A star marks what is adsorbed. Each fragment is alone in its cell on a clean face, where a film that grows is crowded and rough. Energies are electronic, with no zero-point energy unless they say so. The slab is Al48Ti36, with its lowest 48 atoms held, in a cell of 1.37 nm² by 25 Å, with a dipole correction. Its k-mesh is 2×2 shifted for structures and 3×3 for energies, which are extrapolated from a Gaussian smearing of 0.2 eV. Each energy had a search for lower electronic states. rev-vdW-DF2's also tested for a magnet, and the other methods have spin only where it found one. Free molecules and solids were relaxed in rev-vdW-DF2 too, in cells and meshes of their own, and each method has one cutoff for them and the slab. Atoms count as bonded within 1.22 times the sum of their covalent radii plus 0.1 Å, and hollows of different stacking aren't told apart. Wavenumbers are with the slab held still, so by the reduced mass the stretch of a bond to one of its atoms is too low, by up to about half where that atom is much the lighter.", "search": "The learned potential PET-MAD relaxed 112 starts, which were made by docking it at random sites. It then tried 64 changes to the lowest. Another learned potential relaxed 144 more starts. DFT relaxed 3 of the proposed structures.", "known_errors": ["Against 9 binding energies of H, O and small molecules on Ru, Rh and Ir, derived from measurements, the mean absolute error was 0.33 eV (29% of the mean size) in rev-vdW-DF2, 0.49 (43%) in r²SCAN+rVV10, 0.33 (29%) in optB88-vdW and 0.29 (25%) in RPBE. In rev-vdW-DF2, all of them were too strong. RPBE's error is mostly that of NH₃ and two alkanes, which it binds too weakly or not at all. In rev-vdW-DF2, 7 differences between them of over 0.2 eV (0.61 on average) were 25% off, and 100% had the right sign. So rev-vdW-DF2 missed our pass mark (0.2 eV and 25%, with differences under 50% off and 85% right in sign). Trends between faces are barely tested. No measured case had a halogen, a precursor or a large ligand, or was on Mo or a compound.", "In all 26 whole reactions that were checked against tabulated enthalpies (of metal halides, carbonyls and RuO₄), all four methods put the way from the gaseous precursor to the film too far uphill, by a mean 1.6 to 1.9 eV a molecule (47% to 57% of the mean size). Their spread doesn't show this error, and how it's shared among the steps is unknown.", "A random 75 early fragments were searched again, about three times as hard and from another seed. In rev-vdW-DF2 that found a state over 0.1 eV lower (3% of a mean formation energy) in 6 of them, by at most 0.8 eV. The larger ones among them had had about 50 to 65 starts on PET-MAD, where later ones have 112."], "first_starts_that_became_something_else_on_PET-MAD": {"AlBr2* + H*": 35, "AlHBr* + Br*": 3}, "adsorption_energy_eV": {"reaction": "AlHBr2(g) → AlHBr2*", "rev-vdW-DF2": -2.1, "r²SCAN+rVV10": -2.32, "optB88-vdW": -2.07, "RPBE": -1.44, "range": "0.88 eV, 44% of their mean size (0.25 eV without RPBE)", "signs": "agree"}, "formation_energy_eV": {"reaction": "Al(solid) + 2 HBr(g) → AlHBr2* + 0.5 H2(g)", "rev-vdW-DF2": -3.75, "r²SCAN+rVV10": -3.99, "optB88-vdW": -3.95, "RPBE": -3.07, "range": "0.92 eV, 25% of their mean size (0.24 eV without RPBE)", "signs": "agree"}, "desorption": {"about": "Whole, by detailed balance with an ideal gas, assuming that every collision sticks with no barrier, on 15 sites a nm². It may react sooner. The adsorbate's atoms vibrate harmonically on a rigid slab, with imaginary modes and those under 50 cm⁻¹ raised to that, which understates the entropy of what is loosely bound.", "°C": [200, 300, 400], "rev-vdW-DF2_zero_point_change_on_adsorbing_eV": 0.03, "free_energy_of_adsorption_at_10_Pa_eV": {"rev-vdW-DF2": [-0.76, -0.5, -0.23], "r²SCAN+rVV10": [-0.98, -0.71, -0.45], "optB88-vdW": [-0.73, -0.47, -0.2], "RPBE": [-0.11, 0.16, 0.42]}, "log10_rate_constant_per_s": {"rev-vdW-DF2": [-4.4, -0.6, 1.9], "r²SCAN+rVV10": [-6.6, -2.5, 0.3], "optB88-vdW": [-4.0, -0.4, 2.2], "RPBE": [2.6, 5.1, 6.9], "range": [9.2, 7.6, 6.6], "range_without_RPBE": [2.6, 2.1, 1.9]}}, "in_rev-vdW-DF2": {"bonded": "Al to 4 Al and 1 Ti; Br to 1 Al (×2); H to 1 Al", "bonds_to_the_slab_Å": {"Al1–Al(s)": [2.59, 2.84, 2.85, 3.14], "Al1–Ti(s)": [2.68], "Br2–Al(s)": [2.7], "Br3–Al(s)": [2.73], "H4–Al(s)": [1.75]}, "own_bonds_Å": {"Al1–Br2": 2.45, "Al1–Br3": 2.42, "Al1–H4": 1.77}, "bader_charge_e": -1.3, "bader_charges_e": {"Al1": 1.16, "Br2": -0.8, "Br3": -0.8, "H4": -0.87}, "work_function_eV": {"clean": 4.29, "with_it": 4.66}, "d_band_centre_of_the_bonded_atoms_when_clean_eV": 1.13, "largest_move_of_a_slab_atom_Å": 0.19, "wavenumbers_cm-1": "35 46 56 82 93 125 202 295 344 622 1148 1276", "poses_and_their_eV_above_it_on_the_structures_mesh": [["Al to 4 Al and 1 Ti; Br to 1 Al (×2); H to 1 Al", 0.0], ["Al to 2 Al and 2 Ti; Br to 1 Al (×2); H to 1 Ti", 0.09]], "structure_Å": "Al1 0.00 0.00 1.38; Br2 -1.12 -1.75 2.69; Br3 1.74 0.93 2.79; H4 -1.33 1.10 1.78; Ti(s) 0.20 -0.27 -1.27; Al(s) 2.24 -1.69 -0.01; Al(s) -1.87 -1.71 0.10; Al(s) 2.29 1.13 0.12; Al(s) -1.94 1.18 0.14"}, "run_times": ["a search for a fragment's poses with the learned potential PET-MAD (88 atoms): 468 s on 16 vCPUs (AMD EPYC).", "relaxations with a learned potential, and not DFT (88 atoms): 20 s on one shared H100.", "rev-vdW-DF2 relaxation of a slab, 4 runs (84 to 88 atoms): 24 to 179 s each on 16 vCPUs (AMD EPYC).", "rev-vdW-DF2 single point on a slab, with a search for lower electronic states, 4 runs (84 to 88 atoms): 22 to 467 s each on 16 vCPUs (AMD EPYC, Intel Xeon).", "r²SCAN+rVV10 single point on a slab, with a search for lower electronic states, 2 runs (84 to 88 atoms): 85 to 117 s each on 16 vCPUs (AMD EPYC).", "optB88-vdW single point on a slab, with a search for lower electronic states, 2 runs (84 to 88 atoms): 35 to 67 s each on 16 vCPUs (AMD EPYC, Intel Xeon).", "RPBE single point on a slab, with a search for lower electronic states, 2 runs (84 to 88 atoms): 26 to 27 s each on 16 vCPUs (AMD EPYC).", "rev-vdW-DF2 force constants of an adsorbate by finite differences in the DFT code (88 atoms): 395 s on 16 vCPUs (Intel Xeon)."]}